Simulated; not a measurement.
{"series": "On α-AlF₃(01-12) at its sixfold site, MCl₃ hands one Cl to one Al atom, and leaves with one of the surface's halogen atoms", "what_changes": "the central atom M", "about": "These values are gathered from the members' own records, and the series may have further members that aren't given here. A pair of members is compared in the methods that have both. The methods disagree on it if two put it in opposite orders, each by more than any stated margin, and it's otherwise too close to tell if one is within that margin. Signs are counted likewise. A percentage is null where the mean size is within the margin. Agreement between methods doesn't show that they're right.", "quantities": [{"quantity": "the largest rise on the whole way from the reactants to the products, any desorption included, in eV", "methods_and_checks": ["A model of a step in thermal atomic layer etching. Materials and reagents are varied systematically, so this pair needn't be a known or workable etch. A star marks what is bound to the surface. Each gas is the one written molecule, though some would condense or form dimers, as those of Al and Ga do strongly. Plane-wave PAW DFT on slabs in the DFT code, with no zero-point terms. A learned potential proposed the structures, r²SCAN+rVV10 converged them, and any other method is a single point on those. This sort missed our check against the temperatures at which chlorosilanes begin to exchange Cl for F on fluoride powders, which tests only an order. Over 14 cases, the path's highest point over the free reagent in r²SCAN+rVV10 put 16 of 22 like pairs (73%) in the measured order, where the mark was 75% and chance gives 50%. No other reagent or sort of surface was tested. Si(CH₃)₄, which doesn't react, lay above SiCl₄ on 5 of the 5 fluorides that have both values, where the mark was 5 of 6. No single step's measured barrier was found. RPBE has no dispersion term, so can put a state that dispersion binds, as it does a large adsorbed molecule, far too high. The methods' agreement is therefore also counted without it. A search with twice the effort and another seed led DFT to a highest saddle or a product over 0.1 eV lower in 8 of 28 repeated cases (by up to 1.19 eV), and to another sort of outcome in 3. On bare oxides alone, it found a lower one in 4 of 7. "]}, {"quantity": "the adsorption energy, in eV", "methods_and_checks": ["A model of a step in thermal atomic layer etching. Materials and reagents are varied systematically, so this pair needn't be a known or workable etch. A star marks what is bound to the surface. Each gas is the one written molecule, though some would condense or form dimers, as those of Al and Ga do strongly. Plane-wave PAW DFT on slabs in the DFT code, with no zero-point terms. A learned potential proposed the structures, r²SCAN+rVV10 converged them, and any other method is a single point on those. This sort missed our check against the temperatures at which chlorosilanes begin to exchange Cl for F on fluoride powders, which tests only an order. Over 14 cases, the path's highest point over the free reagent in r²SCAN+rVV10 put 16 of 22 like pairs (73%) in the measured order, where the mark was 75% and chance gives 50%. No other reagent or sort of surface was tested. Si(CH₃)₄, which doesn't react, lay above SiCl₄ on 5 of the 5 fluorides that have both values, where the mark was 5 of 6. No single step's measured barrier was found. RPBE has no dispersion term, so can put a state that dispersion binds, as it does a large adsorbed molecule, far too high. The methods' agreement is therefore also counted without it. A search with twice the effort and another seed led DFT to a highest saddle or a product over 0.1 eV lower in 8 of 28 repeated cases (by up to 1.19 eV), and to another sort of outcome in 3. On bare oxides alone, it found a lower one in 4 of 7. "], "members": [{"member": "Al", "note": "F* + AlCl₃ → Cl* + AlFCl₂. The gas is bound as an adduct, by its Al to the surface's F. Its own record lists a doubt.", "r²SCAN+rVV10": -2.88, "HSE06-D3(BJ)": -2.7, "rev-vdW-DF2": -2.37, "RPBE": -1.05, "ωB97M-V": -2.79}, {"member": "B", "note": "F* + BCl₃ → Cl* + BFCl₂. The gas is bound as an adduct, by its B to the surface's F. Its own record lists a doubt.", "r²SCAN+rVV10": -1.08, "HSE06-D3(BJ)": -0.98, "rev-vdW-DF2": -0.8, "RPBE": 0.17, "ωB97M-V": -1.07}, {"member": "Ga", "note": "F* + GaCl₃ → Cl* + GaFCl₂. The gas is bound as an adduct, by its Ga to the surface's F.", "HSE06-D3(BJ)": -1.92, "rev-vdW-DF2": -1.62, "RPBE": -0.3, "ωB97M-V": -2.04}]}, {"quantity": "the reaction energy, in eV", "methods_and_checks": ["A model of a step in thermal atomic layer etching. Materials and reagents are varied systematically, so this pair needn't be a known or workable etch. A star marks what is bound to the surface. Each gas is the one written molecule, though some would condense or form dimers, as those of Al and Ga do strongly. Plane-wave PAW DFT on slabs in the DFT code, with no zero-point terms. A learned potential proposed the structures, r²SCAN+rVV10 converged them, and any other method is a single point on those. This sort missed our check against the temperatures at which chlorosilanes begin to exchange Cl for F on fluoride powders, which tests only an order. Over 14 cases, the path's highest point over the free reagent in r²SCAN+rVV10 put 16 of 22 like pairs (73%) in the measured order, where the mark was 75% and chance gives 50%. No other reagent or sort of surface was tested. Si(CH₃)₄, which doesn't react, lay above SiCl₄ on 5 of the 5 fluorides that have both values, where the mark was 5 of 6. No single step's measured barrier was found. RPBE has no dispersion term, so can put a state that dispersion binds, as it does a large adsorbed molecule, far too high. The methods' agreement is therefore also counted without it. A search with twice the effort and another seed led DFT to a highest saddle or a product over 0.1 eV lower in 8 of 28 repeated cases (by up to 1.19 eV), and to another sort of outcome in 3. On bare oxides alone, it found a lower one in 4 of 7. "], "members": [{"member": "Al", "note": "F* + AlCl₃ → Cl* + AlFCl₂. Its own record lists a doubt.", "r²SCAN+rVV10": 0.12, "HSE06-D3(BJ)": 0.09, "rev-vdW-DF2": 0.1, "RPBE": 0.2, "ωB97M-V": 0.08}, {"member": "B", "note": "F* + BCl₃ → Cl* + BFCl₂. Its own record lists a doubt.", "r²SCAN+rVV10": -0.25, "HSE06-D3(BJ)": -0.29, "rev-vdW-DF2": -0.21, "RPBE": -0.12, "ωB97M-V": -0.3}, {"member": "Ga", "note": "F* + GaCl₃ → Cl* + GaFCl₂.", "r²SCAN+rVV10": 0.7, "HSE06-D3(BJ)": 0.68, "rev-vdW-DF2": 0.69, "RPBE": 0.75, "ωB97M-V": 0.68}], "agreement": {"margin": 0.03, "all methods but RPBE": {"on_each_member's_sign": {"agree": 3, "disagree": 0}, "on_each_pair's_order": {"agree": 3, "disagree": 0}}, "all methods": {"on_each_member's_sign": {"agree": 3, "disagree": 0}, "on_each_pair's_order": {"agree": 3, "disagree": 0}}, "HSE06-D3(BJ) against r²SCAN+rVV10": {"on_each_member's_sign": {"agree": 3, "disagree": 0}, "on_each_pair's_order": {"agree": 3, "disagree": 0}, "mean_difference": -0.03, "mean_absolute_difference_as_percent_of_the_mean_size": 8.4, "mean_absolute_difference_in_changes_between_members_as_percent_of_their_mean_size": 2.1}, "rev-vdW-DF2 against r²SCAN+rVV10": {"on_each_member's_sign": {"agree": 3, "disagree": 0}, "on_each_pair's_order": {"agree": 3, "disagree": 0}, "mean_difference": 0.00333, "mean_absolute_difference_as_percent_of_the_mean_size": 6.5, "mean_absolute_difference_in_changes_between_members_as_percent_of_their_mean_size": 6.3}, "ωB97M-V against r²SCAN+rVV10": {"on_each_member's_sign": {"agree": 3, "disagree": 0}, "on_each_pair's_order": {"agree": 3, "disagree": 0}, "mean_difference": -0.0367, "mean_absolute_difference_as_percent_of_the_mean_size": 10.3, "mean_absolute_difference_in_changes_between_members_as_percent_of_their_mean_size": 3.2}, "RPBE against r²SCAN+rVV10": {"on_each_member's_sign": {"agree": 3, "disagree": 0}, "on_each_pair's_order": {"agree": 3, "disagree": 0}, "mean_difference": 0.0867, "mean_absolute_difference_as_percent_of_the_mean_size": 24.3, "mean_absolute_difference_in_changes_between_members_as_percent_of_their_mean_size": 8.4}}}]}